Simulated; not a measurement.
{"material": "amorphous Ta₀.₆B₀.₄O₂.₁ on 4H-SiC", "family": "amorphous insulators on GaN and silicon carbide", "design": {"channel": "4H-SiC", "host": "Ta", "guest": "B", "share": 0.4, "nitrogen": 0}, "what": "one cell of amorphous Ta₀.₆B₀.₄O₂.₁", "formula": "Ta20B14O71", "method": "Quenched from the melt with the learned potential PET-MAD, which also gave the vibrations, and relaxed with its cell in r²SCAN (our DFT code). The gap with vibrations is from one snapshot, so its difference from the gap at rest is noisy. A gap is at Γ. It passes over one filled level for every 20 anions, and up to as many empty ones that are spread over fewer than ten atoms. The optical permittivity is from r²SCAN in VASP.", "check_against_measurements": {"summary": "Barriers for holes were compared with 18 photoemission values from three groups, mostly of simple oxides on GaN. A change of insulator within one group's values was 0.63 eV off, against 1.03 eV for predicting no change, but among the metal oxides alone it was hardly better than predicting no change. Barriers for electrons failed the same check (1.6 eV off, no better than no change), and oxynitrides, the interface's own dipole and the other properties are unchecked.", "properties": {"barrier for holes": {"bar": "missed, with an error in a change of 0.63 eV, where 0.5 was allowed and predicting no change gives 1.03", "least_change_taken_as_resolved": "0.65 eV"}}, "failed": {"barrier for electrons": "an error in a change of 1.63 eV, against a bar of 0.50 and 1.60 for predicting no change"}}, "known_limit": "Against 12 measured cases on GaN and SiC, ten of this method's conduction edges were within about 0.8 eV, as often high as low. MgO's was about 3 eV too low, and that of an oxide of Al and Ti 1.5 eV too high. So a change in the barrier for electrons between insulators was no better than predicting none.", "caveats": ["By our own rule, a cell is partly crystallised if its cations' strongest Bragg peak is over half a perfect crystal's. Glassy ones have 0.15 to 0.4 of it, and some lie between.", "The hybrid's gaps of these glasses can miss those of real films by about 2 eV either way. Silica's is 9.9 eV against a measured 8.9 (Afanas'ev and Stesmans, 2000), and MgO's barriers on GaN are 2.3 eV for holes and 0.1 for electrons, against a measured 1.2 and 2.8 (Supardan and colleagues, 2019)."], "quench_ps": 13.8, "partly_crystallised": false, "density_g_cm3": 4.859, "optical_permittivity_zz": 3.113, "gap_ev": {"r2scan": 4.123, "hse06": 5.225, "dielectric_dependent_pbe0": 6.679, "dielectric_dependent_pbe0_with_vibrations": 6.46}, "cations": {"B": {"anions_around": 3.143, "median_bond_angstrom": 1.376}, "Ta": {"anions_around": 5.1, "median_bond_angstrom": 1.919}}, "largest_force_left_ev_angstrom": 0.04, "structure_from_learned_potential": {"lattice_angstrom": [[11.798, 0.0, 0.0], [0.0, 11.798, 0.0], [0.0, 0.0, 11.798]], "sites_fractional": [["O", 0.5204, 0.4826, 0.1053], ["B", 0.1243, 0.0758, 0.4735], ["Ta", 0.6066, 0.7042, 0.8966], ["O", 0.9965, 0.146, 0.7578], ["B", 0.3992, 0.5078, 0.4849], ["O", 0.7204, 0.0626, 0.9252], ["O", 0.0945, 0.4248, 0.2678], ["B", 0.2848, 0.0154, 0.1897], ["O", 0.2854, 0.3254, 0.3859], ["O", 0.1984, 0.1559, 0.433], ["Ta", 0.8339, 0.7455, 0.3756], ["O", 0.6822, 0.5667, 0.8647], ["O", 0.2754, 0.0044, 0.8827], ["Ta", 0.5728, 0.0193, 0.9042], ["O", 0.5962, 0.686, 0.0526], ["O", 0.078, 0.5931, 0.1072], ["O", 0.2097, 0.9614, 0.2571], ["O", 0.3759, 0.2856, 0.0749], ["O", 0.0104, 0.0621, 0.1428], ["Ta", 0.8344, 0.6255, 0.8208], ["O", 0.7831, 0.8721, 0.4636], ["O", 0.2485, 0.6022, 0.715], ["Ta", 0.0712, 0.5461, 0.3666], ["O", 0.9392, 0.828, 0.0365], ["O", 0.1309, 0.9238, 0.9999], ["O", 0.7901, 0.173, 0.7439], ["O", 0.7443, 0.763, 0.8306], ["O", 0.3445, 0.5907, 0.9611], ["O", 0.1172, 0.5539, 0.5251], ["O", 0.6506, 0.4755, 0.2947], ["O", 0.1843, 0.7218, 0.9276], ["Ta", 0.8724, 0.1076, 0.8658], ["Ta", 0.0825, 0.4098, 0.1069], ["Ta", 0.8363, 0.4708, 0.5404], ["O", 0.2735, 0.0397, 0.078], ["O", 0.1539, 0.9645, 0.4505], ["O", 0.4471, 0.4393, 0.4032], ["O", 0.7158, 0.2866, 0.3355], ["Ta", 0.4596, 0.175, 0.1585], ["O", 0.9255, 0.4286, 0.0971], ["Ta", 0.7552, 0.1513, 0.2528], ["O", 0.8872, 0.5526, 0.9513], ["O", 0.8199, 0.0403, 0.5699], ["O", 0.0289, 0.1081, 0.5279], ["O", 0.4282, 0.3912, 0.8783], ["O", 0.8165, 0.6323, 0.4868], ["Ta", 0.9218, 0.933, 0.1533], ["B", 0.2164, 0.2666, 0.4572], ["O", 0.2196, 0.607, 0.3307], ["O", 0.9729, 0.6609, 0.3298], ["Ta", 0.1934, 0.4637, 0.6275], ["B", 0.224, 0.9261, 0.3676], ["O", 0.5298, 0.0393, 0.752], ["O", 0.1689, 0.3221, 0.5485], ["Ta", 0.6268, 0.5956, 0.1888], ["Ta", 0.3951, 0.4387, 0.03], ["O", 0.0817, 0.4463, 0.7509], ["B", 0.3647, 0.3361, 0.8006], ["O", 0.9451, 0.4578, 0.4288], ["O", 0.3491, 0.4611, 0.5778], ["Ta", 0.0315, 0.8489, 0.8887], ["Ta", 0.2189, 0.6414, 0.0673], ["O", 0.4393, 0.121, 0.5277], ["O", 0.762, 0.545, 0.1106], ["O", 0.4533, 0.2771, 0.2854], ["Ta", 0.4058, 0.1049, 0.6702], ["B", 0.2433, 0.9456, 0.7775], ["O", 0.9158, 0.9557, 0.8555], ["O", 0.6177, 0.1663, 0.1706], ["B", 0.9752, 0.176, 0.1107], ["O", 0.2519, 0.3687, 0.7816], ["O", 0.127, 0.9069, 0.7776], ["Ta", 0.3497, 0.699, 0.33], ["B", 0.2242, 0.9885, 0.9844], ["O", 0.9691, 0.7172, 0.8155], ["B", 0.6841, 0.3928, 0.3663], ["B", 0.3965, 0.3437, 0.36], ["B", 0.1497, 0.4068, 0.8349], ["O", 0.3969, 0.6228, 0.4667], ["O", 0.2606, 0.4802, 0.1179], ["O", 0.4885, 0.0994, 0.0083], ["O", 0.7678, 0.0558, 0.3796], ["B", 0.7911, 0.9884, 0.4725], ["O", 0.7841, 0.0077, 0.1577], ["O", 0.6981, 0.4233, 0.4806], ["Ta", 0.3157, 0.6929, 0.819], ["O", 0.3141, 0.8397, 0.7699], ["O", 0.2741, 0.018, 0.682], ["O", 0.3856, 0.0565, 0.2354], ["O", 0.9262, 0.8618, 0.2931], ["B", 0.8551, 0.5108, 0.0547], ["O", 0.0696, 0.2543, 0.1134], ["O", 0.4905, 0.6656, 0.2606], ["O", 0.2895, 0.7348, 0.1703], ["O", 0.5592, 0.8671, 0.9255], ["O", 0.1369, 0.4099, 0.9466], ["O", 0.8855, 0.2106, 0.1922], ["O", 0.9251, 0.1778, 0.9955], ["Ta", 0.9095, 0.1661, 0.6259], ["O", 0.8859, 0.3192, 0.5893], ["O", 0.7221, 0.7081, 0.2733], ["O", 0.3041, 0.8416, 0.3875], ["O", 0.4042, 0.2531, 0.7346], ["O", 0.4767, 0.6766, 0.8064], ["O", 0.8434, 0.536, 0.6894]]}, "structure_after_r2scan": {"lattice_angstrom": [[11.784, 0.149, 0.253], [0.149, 11.672, -0.298], [0.253, -0.298, 12.205]], "sites_fractional": [["O", 0.5221, 0.4887, 0.0945], ["B", 0.1269, 0.0888, 0.4878], ["Ta", 0.6134, 0.7022, 0.902], ["O", 0.9864, 0.157, 0.7539], ["B", 0.4008, 0.519, 0.4817], ["O", 0.7216, 0.0798, 0.9318], ["O", 0.0922, 0.4251, 0.2569], ["B", 0.2637, 0.0133, 0.1994], ["O", 0.267, 0.3463, 0.4025], ["O", 0.2067, 0.1661, 0.4556], ["Ta", 0.8457, 0.741, 0.3569], ["O", 0.6871, 0.559, 0.8608], ["O", 0.2373, 0.0236, 0.9083], ["Ta", 0.5794, 0.0249, 0.9104], ["O", 0.5985, 0.6931, 0.0528], ["O", 0.0747, 0.5919, 0.1062], ["O", 0.1941, 0.962, 0.2716], ["O", 0.3919, 0.2866, 0.0849], ["O", 0.0055, 0.0715, 0.1636], ["Ta", 0.8391, 0.6107, 0.813], ["O", 0.8014, 0.8769, 0.4399], ["O", 0.254, 0.6313, 0.7207], ["Ta", 0.0884, 0.5363, 0.3717], ["O", 0.9257, 0.8151, 0.0169], ["O", 0.0939, 0.9293, 0.0148], ["O", 0.7814, 0.1572, 0.7452], ["O", 0.7559, 0.7521, 0.8346], ["O", 0.3432, 0.5868, 0.9617], ["O", 0.1306, 0.5628, 0.5275], ["O", 0.6495, 0.4764, 0.2772], ["O", 0.1813, 0.7243, 0.9415], ["Ta", 0.8776, 0.1001, 0.8597], ["Ta", 0.0835, 0.4078, 0.0996], ["Ta", 0.8323, 0.4748, 0.5249], ["O", 0.2385, 0.0418, 0.0972], ["O", 0.1556, 0.9747, 0.4636], ["O", 0.4414, 0.4392, 0.4003], ["O", 0.7032, 0.2837, 0.3165], ["Ta", 0.4522, 0.1635, 0.1669], ["O", 0.9271, 0.4293, 0.0873], ["Ta", 0.7563, 0.142, 0.2395], ["O", 0.8917, 0.5289, 0.9318], ["O", 0.8171, 0.0474, 0.5527], ["O", 0.0272, 0.1255, 0.536], ["O", 0.4332, 0.3715, 0.8805], ["O", 0.8178, 0.6314, 0.4644], ["Ta", 0.9413, 0.9272, 0.1349], ["B", 0.214, 0.2803, 0.4797], ["O", 0.236, 0.5909, 0.329], ["O", 0.9959, 0.6565, 0.3409], ["Ta", 0.2018, 0.4892, 0.6357], ["B", 0.2182, 0.9294, 0.3755], ["O", 0.5321, 0.0481, 0.7686], ["O", 0.1738, 0.3354, 0.5748], ["Ta", 0.6318, 0.5961, 0.1783], ["Ta", 0.4005, 0.4323, 0.0274], ["O", 0.0905, 0.4714, 0.7607], ["B", 0.3681, 0.3394, 0.7956], ["O", 0.9643, 0.4505, 0.4411], ["O", 0.3569, 0.4814, 0.5784], ["Ta", 0.023, 0.8331, 0.8839], ["Ta", 0.2162, 0.6402, 0.0705], ["O", 0.4465, 0.0751, 0.5428], ["O", 0.7598, 0.5411, 0.0875], ["O", 0.4267, 0.2669, 0.2934], ["Ta", 0.4097, 0.095, 0.6813], ["B", 0.2422, 0.9506, 0.8088], ["O", 0.9143, 0.9446, 0.8382], ["O", 0.6054, 0.1352, 0.1856], ["B", 0.9725, 0.1712, 0.1063], ["O", 0.2655, 0.3984, 0.7827], ["O", 0.1367, 0.8916, 0.7941], ["Ta", 0.3523, 0.6989, 0.3266], ["B", 0.1875, 0.9985, 0.0052], ["O", 0.9769, 0.6997, 0.8069], ["B", 0.6815, 0.395, 0.3469], ["B", 0.3796, 0.348, 0.3654], ["B", 0.1564, 0.4234, 0.8359], ["O", 0.4016, 0.6325, 0.4593], ["O", 0.258, 0.4754, 0.1081], ["O", 0.4786, 0.0882, 0.0176], ["O", 0.7917, 0.0614, 0.3641], ["B", 0.804, 0.9955, 0.4533], ["O", 0.7971, 0.9976, 0.1468], ["O", 0.7008, 0.4305, 0.4551], ["Ta", 0.3213, 0.7007, 0.8368], ["O", 0.3304, 0.8554, 0.8231], ["O", 0.2806, 0.0128, 0.7149], ["O", 0.3707, 0.0453, 0.2305], ["O", 0.9377, 0.8403, 0.2574], ["B", 0.8575, 0.502, 0.0356], ["O", 0.0638, 0.2528, 0.1029], ["O", 0.4952, 0.6715, 0.2553], ["O", 0.2839, 0.729, 0.1775], ["O", 0.5795, 0.8704, 0.9211], ["O", 0.1363, 0.4063, 0.9418], ["O", 0.8672, 0.2185, 0.1651], ["O", 0.9418, 0.1428, 0.991], ["Ta", 0.8929, 0.1722, 0.627], ["O", 0.8575, 0.3205, 0.5859], ["O", 0.7342, 0.7, 0.2607], ["O", 0.2989, 0.8434, 0.3854], ["O", 0.3976, 0.256, 0.7199], ["O", 0.4825, 0.6755, 0.8202], ["O", 0.8376, 0.5437, 0.6697]]}, "run_times": ["r²SCAN and HSE06 on the channel's crystal in our DFT code (8 atoms): 8 s on 16 vCPUs (Intel Xeon).", "melt, quench and vibrations of the glass with PET-MAD, 6 runs (105 atoms): 1,685 to 2,879 s each on 4 vCPUs (AMD EPYC).", "r²SCAN relaxation of the glass in our DFT code, 6 runs (105 atoms): 260 to 585 s each on 16 vCPUs (AMD EPYC, Intel Xeon).", "levels of the glass in our DFT code, once with HSE06 and twice with dielectric-dependent PBE0, 6 runs (105 atoms): 234 to 442 s each on 16 vCPUs (AMD EPYC).", "melt and quench of the insulator on the channel with PET-MAD, 10 runs (279 atoms): 723 to 2,339 s each on 16 vCPUs (AMD EPYC, Intel Xeon).", "r²SCAN relaxation of the stack in our DFT code, 10 runs (375 atoms): 193 to 416 s each on 16 vCPUs (AMD EPYC, Intel Xeon)."]}